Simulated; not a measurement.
{"formula": "SrRuVO6", "space_group": "P3", "property": "altermagnetism and spin splitting", "method": {"name": "r²SCAN", "program": "dft", "known_error": "Its classing of a given order agreed with a second analysis for all 137 antiferromagnets in our tests, so it is as sure as the calculated order and structure."}, "notes": ["These values belong to the calculated collinear order, which may well not be the real one, and another order would have others.", "The remaining notes are on the crystal's structure and ground state.", "A non-collinear magnetic order, of which none was calculated, may be lower.", "r²SCAN can choose the wrong magnetic order, or give one to a crystal that really has none."], "caution": "The crystal's structure or ground state is in some doubt; see the notes after the results.", "structure": {"cell": {"a": 5.094, "c": 5.345}, "sites": [["Sr", "1a", 0, 0, 0], ["Ru", "1b", "1/3", "2/3", 0.4649], ["V", "1c", "2/3", "1/3", 0.528], ["O", "3d", 0.3787, 0.3682, 0.6847], ["O", "3d", 0.3909, 0.0095, 0.2877]], "relaxed_in": "r²SCAN", "starting_structure": "a calculated one from the Alexandria database"}, "values": {"is_altermagnet": false, "largest_spin_moment_within_a_sphere_μB": 1.44}, "ground_state": {"method": "r²SCAN", "program": "dft", "energy_above_hull_meV_per_atom": 63, "magnetic_order": "antiferromagnetic"}, "notes_on_the_results": {"notes": ["In the calculated order, spins are opposed in 2/3 of the Ru–Ru pairs at 5.09 Å and in half at 5.35 Å. The real crystal's pattern can be another.", "It isn't an altermagnet, since a translation takes one spin's atoms to the other's, which makes the two spins' bands the same at every k-point. None of the orders that were searched is one.", "The remaining notes are on the crystal's structure and ground state.", "Without a U, the gap in r²SCAN of a compound with moments on an open d shell can be several times too narrow.", "The ground state leaves out spin–orbit coupling, which is strong on Ru, and can change or remove the moments, and with them the order and any gap."]}}